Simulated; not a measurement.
{"fragment": "H2O", "formula": "H2O", "covered_by": "O*, 9 in the cell, or 8.9 a nm²", "face": "RhAl(110)", "about": "Part of a network of reactions for the thermal atomic layer deposition of RhAl on itself. The slab was cut from the crystal at rev-vdW-DF2's lattice (a = 2.990 Å), and is 6.4 Å thick, with its lowest 50% of atoms held and Al and Rh outermost. In rev-vdW-DF2 it had the lowest surface energy of 8 endings of 5 low-index faces that aren't polar, each in its smallest cell, at chemical potentials midway between those of the film's equilibria with its two neighbouring solids. In rev-vdW-DF2's tests of this slab with Cl, CO and an adatom, a finer k-mesh than the energies' moved an energy of adsorption by up to 0.04 eV (2.3%), a wider cell (where the site was the same) by 0.009 eV (0.5%), and more held layers by 0.06 eV (3.7%), where the percentages are of those energies' mean size.", "method": "Plane-wave PAW DFT in our DFT code. rev-vdW-DF2 made the structures and vibrations, from starts that learned potentials proposed, and r²SCAN+rVV10, optB88-vdW and RPBE are single points on those structures. optB88-vdW is close kin to rev-vdW-DF2, so their agreement shows little. RPBE has no dispersion, so it binds large fragments too weakly, to the slab and to each other. A star marks what is adsorbed. Energies are electronic, with no zero-point energy unless they say so. PET-MAD ran with D3 dispersion. The slab is Al32Rh32, with its lowest 32 atoms held, in a cell of 1.01 nm² by 22.5 Å, with a dipole correction. Its k-mesh is 2×2 shifted for structures and 3×3 for energies, which are extrapolated from a Gaussian smearing of 0.2 eV. Each energy had a search for lower electronic states. rev-vdW-DF2's also tested for a magnet, and the other methods have spin only where it found one. In a bond or a structure the slab's atoms are marked (s) and the layer's (l), and z is from the slab's highest atom under the layer alone. Atoms count as bonded within 1.22 times the sum of their covalent radii plus 0.1 Å, and hollows of different stacking aren't told apart. Wavenumbers are with the slab held still, so by the reduced mass the stretch of a bond to one of its atoms is too low, by up to about half where that atom is much the lighter. The layer is held still too, so the stretch of a heavy atom's bond to one of its light atoms can be several times too low. The layer's copies are spectators, and whatever the equation names is added to them. Every structure has that same count, which stay whole on the slab but are arranged anew, and its energy is taken against the layer alone, as its own search arranged it, which needn't be the lowest way. What is added can squeeze the spectators into the rest of a small cell, which can cost more than on a wide face at this coverage. Only a metal atom that is added, bare or in a complex, may bond to spectators, and not if one of its ligands is their like. Any other bond to one counts as another species, and so as another step. Whether such a layer would form, or last at a process's temperature, isn't tested here.", "the_layer_alone_in_rev-vdW-DF2": {"copies_by_their_bonds": {"O to 2 Al and 1 Rh": 8, "O to 2 Al": 1}, "it_rebuilds_the_face": "It moves atoms of the slab by up to about 1.4 Å."}, "known_errors": ["Against 9 binding energies of H, O and small molecules on Ru, Rh and Ir, derived from measurements, the mean absolute error was 0.33 eV (29% of the mean size) in rev-vdW-DF2, 0.49 (43%) in r²SCAN+rVV10, 0.33 (29%) in optB88-vdW and 0.29 (25%) in RPBE. In rev-vdW-DF2, all of them were too strong. RPBE's error is mostly that of NH₃ and two alkanes, which it binds too weakly or not at all. In rev-vdW-DF2, 7 differences between them of over 0.2 eV (0.61 on average) were 25% off, and 100% had the right sign. So rev-vdW-DF2 missed our pass mark (0.2 eV and 25%, with differences under 50% off and 85% right in sign). Trends between faces are barely tested. No measured case had a halogen, a precursor or a large ligand, or was on Mo or a compound.", "That check is of clean faces. Among spectators only two values were checked, water's binding among O on Ru and CO's barrier to burning among O on Rh (with 0.44 of a layer, against the measured 0.5), and the mean absolute error was 0.18 eV (20% of the mean size) in rev-vdW-DF2, 0.33 (37%) in r²SCAN+rVV10, 0.18 (21%) in optB88-vdW and 0.27 (30%) in RPBE. These are too few for a pass.", "A lower arrangement may exist. A fragment that is no step's reactant has seldom had such a start.", "Of 161 random states and tops on covered faces, a search twice as long from another seed found one lower by over 0.1 eV for 29 (18%), by 1.12 eV at most, and only a higher one for 25. It found one for 1 of the 2 that had none.", "In 14 random cases with no spin in the narrower cells, VASP's r²SCAN+rVV10 gave the saddles' heights over their two ends within 0.008 eV of this program's on average (1.0% of their mean size), and 0.04 eV at worst."], "search": "The learned potential PET-MAD relaxed 128 starts, and then 64 changes to the lowest. Some were set aside, as it bonded to a spectator (4 starts). Another learned potential relaxed the lowest again. DFT relaxed 4 of the proposed structures.", "reaction": "H2O(g) → H2O*", "its_energy_eV": {"covered": {"rev-vdW-DF2": -1.24, "r²SCAN+rVV10": -1.42, "optB88-vdW": -1.35, "RPBE": -0.73, "range": "0.69 eV, 58% of their mean size (0.18 eV without RPBE)", "signs": "agree"}, "clean": {"rev-vdW-DF2": -0.53, "r²SCAN+rVV10": -0.6, "optB88-vdW": -0.55, "RPBE": -0.17}}, "rise_from_the_clean_face_eV": {"rev-vdW-DF2": -0.71, "r²SCAN+rVV10": -0.83, "optB88-vdW": -0.8, "RPBE": -0.57, "range": "0.26 eV, 36% of their mean size (0.12 eV without RPBE)", "signs": "agree"}, "in_rev-vdW-DF2": {"bonded": "O to 1 Al", "bonded_on_the_clean_face": "O to 1 Al", "bonds_to_the_slab_Å": {"O1–Al(s)": [1.96]}, "own_bonds_Å": {"O1–H2": 0.99, "O1–H3": 0.99}, "bader_charge_e": -0.0, "bader_charges_e": {"O1": -1.23, "H2": 0.61, "H3": 0.62}, "work_function_eV": {"the_layer_alone": 5.78, "with_it": 5.17}, "to_the_nearest_spectators_Å": ["H3–O(l) 2.42", "H2–O(l) 2.46", "O1–O(l) 2.68"], "structure_Å": "O1 0.00 0.00 1.64; H2 -0.92 -0.31 1.48; H3 -0.04 0.97 1.45; Al(s) 1.27 -0.91 0.46; O(l) -1.14 2.59 0.03; O(l) -2.84 0.20 0.03; O(l) 1.78 0.62 -0.26"}, "notes_on_the_results": {"doubts": ["H2O*, with the layer, moves an atom of the slab by about 1.8 Å, so it doesn't simply lie on the face as that was cut."]}, "run_times": ["a search for a fragment's layers with the learned potential PET-MAD (82 atoms): 1,553 s on 16 vCPUs (AMD EPYC).", "anneals by molecular dynamics, and relaxations with a learned potential, and not DFT (73 atoms): 100 s on one shared H100.", "relaxations with a learned potential, and not DFT, 2 runs (73 to 76 atoms): 1 to 2 s each on one shared H100.", "rev-vdW-DF2 relaxation of a slab in our DFT code, 9 runs (73 to 76 atoms): 47 to 193 s each on 16 vCPUs (AMD EPYC, Intel Xeon).", "rev-vdW-DF2 single point on a slab in our DFT code, with a search for lower electronic states, 3 runs (73 to 76 atoms): 23 to 240 s each on 16 vCPUs (AMD EPYC, Intel Xeon).", "a search for a fragment's poses with the learned potential PET-MAD (67 atoms): 60 s on 16 vCPUs (AMD EPYC).", "a search for a fragment's poses among spectators with the learned potential PET-MAD (76 atoms): 652 s on 16 vCPUs (Intel Xeon).", "r²SCAN+rVV10 single point on a slab in our DFT code, with a search for lower electronic states, 2 runs (73 to 76 atoms): 96 to 102 s each on 16 vCPUs (AMD EPYC, Intel Xeon).", "optB88-vdW single point on a slab in our DFT code, with a search for lower electronic states, 2 runs (73 to 76 atoms): 30 to 36 s each on 16 vCPUs (AMD EPYC).", "RPBE single point on a slab in our DFT code, with a search for lower electronic states, 2 runs (73 to 76 atoms): 19 to 22 s each on 16 vCPUs (AMD EPYC).", "rev-vdW-DF2 force constants of an adsorbate by finite differences in our DFT code (76 atoms): 286 s on 16 vCPUs (AMD EPYC)."]}